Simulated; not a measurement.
{"formula": "CsYMnI6", "space_group": "P312", "property": "effective masses", "method": {"name": "r²SCAN+U+rVV10 without spin–orbit coupling or phonons, as the bare bands' conductivity masses, averaged over each edge's carriers at 300 K", "program": "The DFT code and BoltzTraP2 26.3.1"}, "notes": ["A carrier's mass is the harmonic mean over directions.", "The distance to the next band is the least at one k-point, among the states within 0.1 eV of the edge.", "A density-of-states mass is that of one band with both spins which would hold as many carriers.", "Spin–orbit coupling on its heavy atoms can change the masses markedly.", "The moments are held in their order, which a real crystal may have lost at 300 K. Another order, even of nearly the same energy, can halve or double a heavy mass.", "These masses can depend strongly on the U, and with the same U two codes differed by a quarter in one of our tests. Real carriers in such a crystal may hop as small polarons, which are left out.", "Coordinates of k are in the reciprocal axes of the conventional cell.", "The remaining notes are on the crystal's structure and ground state.", "In our tests on five chlorides and bromides, the gap in r²SCAN with a U was up to 1.5 eV too narrow.", "With spin–orbit coupling a gap in r²SCAN+U+rVV10 is usually too narrow, so it needn't be nearer the real one than the gap without.", "r²SCAN+U+rVV10 can choose the wrong magnetic order, or give one to a crystal that really has none."], "caution": "Some of these results are doubtful; see the notes after them.", "values": {"electron_mass_mₑ": 1.6, "electron_masses_by_direction_mₑ": {"in the ab plane": 1.2, "along c": 6.2}, "electron_density_of_states_mass_mₑ": 1.0, "effective_density_of_conduction_states_at_300_K_per_cm3": 2.5e+19, "conduction_bottom_at": "Γ", "distance_to_the_next_conduction_band_of_its_spin_eV": 0.42, "distance_to_the_conduction_bottom_of_the_other_spin_eV": 0.14, "hole_mass_mₑ": 3.9, "hole_masses_by_direction_mₑ": {"in the ab plane": 2.8, "along c": 19}, "hole_density_of_states_mass_mₑ": 4.6, "effective_density_of_valence_states_at_300_K_per_cm3": 2.4e+20, "valence_top_at": "near k = (0, 0, 0.16)", "distance_to_the_next_valence_band_of_its_spin_eV": 0.0, "distance_to_the_valence_top_of_the_other_spin_eV": 0.27}, "structure": {"cell": {"a": 7.594, "c": 8.597}, "sites": [["Cs", "1a", 0, 0, 0], ["Y", "1d", "1/3", "2/3", 0.5], ["Mn", "1f", "2/3", "1/3", 0.5], ["I", "6l", 0.3677, 0.0101, 0.3004]], "relaxed_in": "r²SCAN+U+rVV10 (U = 1.7 eV on Mn)", "starting_structure": "a calculated one from the Alexandria database"}, "ground_state": {"method": "r²SCAN+U+rVV10", "program": "dft", "energy_above_hull_meV_per_atom": 51, "magnetic_order": "ferromagnetic", "kind_of_order_is_decided_in_this_method": false}, "notes_on_the_results": {"notes": ["The remaining notes are on the crystal's structure and ground state.", "The magnetic order is undecided, since the lowest states are too close to rank with confidence. The spins lie 7.6 Å or more apart and hardly couple, so they would be paramagnetic at all but the lowest temperatures.", "The gap depends on the order: in r²SCAN+U+rVV10 and on the same k-points, another state, with opposed spins and no net moment, has a gap that is 0.13 eV wider."], "on_the_method": {"known_error": "We have no test on magnets or on bands as narrow as its holes', whose masses depend strongly on the functional and the U, and whose real carriers often hop as small polarons."}}, "run_times": {"this_property": ["r²SCAN+U+rVV10 single point with band energies, 6 runs (9 atoms, 192 k-points, spin-polarised): from 27 s (bands at 1 k-point) to 1.9 min (bands at 320 k-points) on 16 vCPUs (Intel Xeon), summing to 7.2 min.", "BoltzTraP2, band interpolation and Boltzmann transport (9 atoms, 13 bands, 387 irreducible k-points): 6 s on 4 vCPUs (AMD EPYC).", "Together these used 1.9 vCPU-hours."]}}